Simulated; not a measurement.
{"formula": "TiW3Fe8", "space_group": "P3m1", "property": "relaxed structure and formation energy", "method": {"name": "r²SCAN", "program": "dft", "known_error": "On magnetic metals in our tests, it missed measured formation enthalpies by 0.08 eV per atom and volumes by 2% on average. Its competing phases and elements may have used any of our builds. Put on one zero, their energies agreed within 0.13 meV per atom in nine of ten, but about one magnetic run in fifty ended in another state."}, "notes": ["A learned potential took the relaxation's first steps, and DFT finished it. No distortion of lower symmetry was looked for, except any that an order of spins or orbitals brings, so the crystal may be unstable against one.", "The values with spin–orbit coupling rest on a further run, with no atom moved and the spins started along c. All the others leave it out.", "The hull is built from a list of measured and predicted phases of these elements, in the same method. Most of those were relaxed by a learned potential and then loosely by DFT, which in a few left the potential's cell as it was.", "In our tests the cohesive energies of 22 transition metals missed by 0.4 eV per atom on average, and a compound carries its elements' errors in proportion.", "The states at the Fermi level are averaged over about 0.1 eV.", "A label such as W1 counts that element's sites, in the structure's order.", "The formation energy is relative to ω-Ti (lower in r²SCAN than its usual form), bcc W and ferromagnetic bcc Fe.", "Our list of phases has no other structure of this formula, so none was compared.", "r²SCAN puts the magnetic metals Cr, Fe and Co too low in energy beside many of their compounds, so one that has been made can seem unstable, most of all where that element is among its competing phases. In our tests, the formation energies of CoSb, Co₂P, Zr₂Co, HfCo₂, FeGe, FeSi and Cr₃Si lay about 0.1 to 0.2 eV per atom above measured ones, but those of Pt's alloys with Cr or Fe (CrPt₃, FePt, FePt₃ and Fe₃Pt) lay about as far below.", "r²SCAN can give a metal moments that are too large, or that the real one lacks, and can choose the wrong order."], "values": {"formation_energy_eV_per_atom": 0.077, "energy_above_hull_meV_per_atom": 132, "cohesive_energy_eV_per_atom": 5.42, "band_gap_eV": 0.0, "states_at_fermi_level_per_eV_per_atom": 0.87, "unenhanced_sommerfeld_coefficient_mJ_per_K2_per_mol_of_atoms": 2.05, "density_g_per_cm3": 11.17, "volume_Å3_per_atom": 12.96, "magnetic_order": "ferromagnetic", "kind_of_order_is_decided_in_this_method": true, "net_moment_μB_per_formula_unit": 19.58, "formation_energy_with_spin_orbit_eV_per_atom": 0.082, "band_gap_with_spin_orbit_eV": 0.0, "states_at_fermi_level_with_spin_orbit_per_eV_per_atom": 0.87, "dimensions_of_bonding": 3, "is_polar": true, "nearest_neighbours_Å": {"Fe–Fe": 2.36, "W–Fe": 2.74, "Ti–Fe": 2.78}, "neighbours": {"Ti": "12 Fe (3 at 2.78 and 9 at 2.81 Å) and 4 W (3 at 2.94 and 1 at 3.01 Å)", "W1": "12 Fe (3 at 2.74, 3 at 2.80 and 6 at 2.85 Å), 3 W at 2.91 Å and 1 Ti at 3.01 Å", "W2": "12 Fe (3 at 2.78, 3 at 2.81 and 6 at 2.82 Å) and 4 W (3 at 2.91 and 1 at 2.92 Å)", "W3": "12 Fe (6 at 2.79 and 6 at 2.81 Å), 1 W at 2.92 Å and 3 Ti at 2.94 Å", "Fe1": "6 Fe (3 at 2.41 and 3 at 2.42 Å) and 6 W (3 at 2.80 and 3 at 2.81 Å) [icosahedron]", "Fe2": "6 Fe (3 at 2.40 and 3 at 2.41 Å), 3 Ti at 2.81 Å and 3 W at 2.81 Å [icosahedron]", "Fe3": "6 Fe (2 at 2.36, 2 at 2.41 and 2 at 2.44 Å), 4 W (1 at 2.78, 1 at 2.81 and 2 at 2.85 Å) and 2 Ti at 2.81 Å [icosahedron]", "Fe4": "6 Fe at 2.36 to 2.44 Å, 5 W (1 at 2.74, 2 at 2.79 and 2 at 2.82 Å) and 1 Ti at 2.78 Å [icosahedron]"}, "lowest_mixture_of_other_formulas": [{"formula": "Fe", "share_of_atoms": 0.533}, {"formula": "TiW15", "space_group": "Pm-3m", "share_of_atoms": 0.267, "formation_energy_eV_per_atom": -0.043, "structure_is_from": "our own calculations"}, {"formula": "TiFe2", "space_group": "Fd-3m", "share_of_atoms": 0.2, "formation_energy_eV_per_atom": -0.218, "structure_is_by_analogy": true}], "energy_above_that_mixture_meV_per_atom": 132}, "structure": {"cell": {"a": 4.795, "c": 7.812}, "sites": [["Ti", "1a", 0, 0, 0], ["W", "1a", 0, 0, 0.3854], ["W", "1b", "1/3", "2/3", 0.4985], ["W", "1b", "1/3", "2/3", 0.8729], ["Fe", "1c", "2/3", "1/3", 0.4378], ["Fe", "1c", "2/3", "1/3", 0.9375], ["Fe", "3d", 0.4971, 0.5029, 0.1878], ["Fe", "3d", 0.8362, 0.1638, 0.6891]], "relaxed_in": "r²SCAN", "before_relaxation": {"source": "a calculated one from the Alexandria database", "space_group": "P3m1", "cell": {"a": 4.694, "c": 7.742}, "sites": [["Ti", "1a", 0, 0, 0], ["W", "1a", 0, 0, 0.3714], ["W", "1b", "1/3", "2/3", 0.4969], ["W", "1b", "1/3", "2/3", 0.8602], ["Fe", "1c", "2/3", "1/3", 0.4341], ["Fe", "1c", "2/3", "1/3", 0.9342], ["Fe", "3d", 0.4963, 0.5037, 0.1822], ["Fe", "3d", 0.8366, 0.1634, 0.6845]]}}, "notes_on_the_results": {"notes": ["The TiFe₂ in the mixture lies 7 meV per atom below a measured form, which is in space group P6_3/mmc (COD 1539904)."]}, "run_times": {"relaxation_and_ground_state": ["The learned potential PET-OMat, first guess at the structure, which DFT may not use (12 atoms): 8 s on 4 vCPUs (Intel Xeon).", "r²SCAN single point, 2 runs (12 atoms, spin-polarised): 39 s (75 k-points) and 96 s (320 k-points, light settings) on 4 vCPUs (AMD EPYC).", "r²SCAN relaxation, 3 runs (spin-polarised): from 22 s (12 atoms, 288 k-points, 6 steps) to 33 s (12 atoms, 320 k-points, 6 steps) on 16 vCPUs (AMD EPYC), summing to 79 s.", "r²SCAN single point, 9 runs (12 atoms, 320 k-points, light settings): from 19 s to 37 s (spin-polarised) on 4 vCPUs (AMD EPYC), summing to 4.7 min.", "r²SCAN single point, 14 runs (spin-polarised): from 12 s (12 atoms, 384 k-points, light settings) to 50 s (24 atoms, 432 k-points) on 16 vCPUs, summing to 6.0 min.", "r²SCAN single point with band energies (12 atoms, 864 k-points, bands at 190 k-points, spin-polarised): 53 s on 16 vCPUs (AMD EPYC).", "r²SCAN single point with density of states (12 atoms, 144 k-points, 1,152-point k-mesh for the density of states, spin-polarised): 21 s on 16 vCPUs (AMD EPYC).", "r²SCAN+SOC single point with density of states (12 atoms, 144 k-points, 1,152-point k-mesh for the density of states): 2.1 min on 16 vCPUs (AMD EPYC).", "Together these used 3.3 vCPU-hours."]}}